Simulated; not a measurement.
{"formula": "VNiRhPt", "space_group": "I-4m2", "property": "magnetic ground state among collinear orders", "method": {"name": "r²SCAN", "program": "dft", "known_error": "On metals of V to Ni other than oxides and halides in our tests, it told rightly whether a magnet has a net moment or is an antiferromagnet in 82 of 96, made strong magnets' net moments 14% too large on average, and gave moments to 13 of 22 that have no magnetic order. Its competing phases and elements may have used any of our builds. Put on one zero, their energies agreed within 0.13 meV per atom in nine of ten, but about one magnetic run in fifty ended in another state."}, "notes": ["The moments are spins alone, and a site's is that within a sphere whose radius is about 0.4 of its atom's shortest bond.", "The values with spin–orbit coupling rest on a further run, with no atom moved and the spins started along c. All the others leave it out.", "Plain r²SCAN's moments in the antiferromagnetic metals that we tested were about right where the measured ones are large, but 1 to 2 μB too high where those are about 2 μB or less. Plain r²SCAN also gives moments, small or large, to many metals that have no magnetic order."], "caution": "Some of these results are doubtful; see the notes after them.", "values": {"magnetic_order": "antiferromagnetic", "kind_of_order_is_decided_in_this_method": true, "net_moment_μB_per_formula_unit": 0.0, "site_moments_μB": {"V": [0.55, -0.55], "Ni": [0.52, -0.52]}, "with_spin_orbit": {"sizes_of_spin_moments_μB": {"V": 0.47, "Ni": 0.43}}, "without_it_on_the_same_k_points": {"sizes_of_spin_moments_μB": {"V": 0.48, "Ni": 0.45}}, "list_of_orders": [{"order": "the ground state's order (spins opposed in half of the Ni–V pairs at 2.69 Å)", "energy_meV_per_magnetic_atom": -5.8}, {"order": "Ni and Rh opposed to V (spins opposed in all of the Rh–V pairs at 2.62 Å and all of the Ni–V pairs at 2.69 Å) (0.4 μB on V and 0.2 μB on Rh)", "energy_meV_per_magnetic_atom": 0}, {"order": "no moments", "energy_meV_per_magnetic_atom": 2.3}]}, "structure": {"cell": {"a": 3.808, "c": 7.228}, "sites": [["V", "2a", 0, 0, 0], ["Ni", "2b", 0, 0, 0.5], ["Rh", "2c", 0, 0.5, 0.25], ["Pt", "2d", 0, 0.5, 0.75]], "relaxed_in": "r²SCAN", "starting_structure": "a calculated one from the Alexandria database"}, "ground_state": {"method": "r²SCAN", "program": "dft", "energy_above_hull_meV_per_atom": 5}, "notes_on_the_results": {"notes": ["By their coarse meshes of k-points, the list's energies can be several meV off.", "Spins are opposed in half of the Ni–V pairs at 2.69 Å and in none at 3.61 Å. The spins form alternating (110) layers, 2.7 Å apart. DFT often gives a metal weak moments that the real one lacks, so this one's may not be real.", "This is the lowest state found from 13 collinear starts. The list's distances and energies, per V or Ni atom, are from rougher runs with fewer k-points, on the structure relaxed from parallel spins. With the two compared states relaxed and with the full k-points, this state lies 6.2 meV per V or Ni atom below the state that parallel spins led to. Some spins of a parallel start turned over by themselves, so there is no relaxed parallel state to compare with."]}}